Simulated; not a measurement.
{"material": "La on 3C-SiC(110)", "family": "contacts to silicon carbide", "design": {"semiconductor": "3C-SiC", "face": "(110)", "contact": "La"}, "name": "La on 3C-SiC(110)", "semiconductor": "3C-SiC", "semiconductor_face": "(110)", "contact": "La", "contact_structure": "fcc", "contact_space_group": "Fm-3m", "spin": "none, so any magnetic order is left out", "terminating_element": null, "segregated_element": null, "method": "Periodic cells of alternating semiconductor and contact, each with two interfaces and its own orientation of the contact, which takes the strain. The learned potential PET-MAD chose each cell's endings and arrangement. Our DFT code then relaxed all but the semiconductor's middle in r²SCAN (PAW, 480 eV). A barrier joins r²SCAN's Fermi level to the bulk's HSE06 band edges through the electrostatic potential in that middle, with spin–orbit coupling in the valence edge. It and the interface energy are means of the cell's two interfaces. The interface energy is against the bulk semiconductor and the strained contact, whose strain energy is the learned potential's, at the chemical potentials given, which are in the middle of any range that is left free, and against the pure element for any added atoms. That with no reservoir has each cell at the potentials that favour it least, of those that the two crystals allow. A relaxation has settled once its forces are under 0.12 eV/Å and the next step promises under 0.03 eV, or once they are under 0.35 eV/Å and two steps have gained under 0.03 eV.", "check_against_measurements": {"summary": "This method failed its comparison with measurements on such contacts. Against 8 published barriers of cleanly laid or reacted contacts on bare 6H-SiC, it was 0.39 eV off (root mean square), and 0.18 eV too high on average. Seven more, on oxygen-covered 3C-SiC, were 0.71 eV too low. Over all 15, the difference between two contacts was 0.51 eV off, which is worse than the 0.41 eV of predicting none, and had the right sign in only 12 of 23 pairs that differ by 0.2 eV or more. Most compounds, and interface energies, are unchecked. The calculated gaps are 0.11 to 0.14 eV under the measured ones in Hara's thesis (Kyoto University). So these values are this method's, and aren't known to be a real contact's.", "properties": {}}, "notes": ["every interface is clean and at 0 K; the search lets the outer 3 to 4 Å of each crystal mix, which for a reactive metal can take up most or all of the contact, as that may be only 11 Å thick", "the search is short and can miss the lowest arrangement, and the barriers have no image lowering or band bending", "the k-mesh is shifted to leave out the zone's centre, so states at a band's very edge aren't sampled; a negative barrier means that the Fermi level lies in the band, and its size is rough", "VASP supplied the band edges' small steps from the k-mesh to the true extrema, and the spin–orbit shift"], "caution": "Some of these results are doubtful; see the notes after them.", "electron_barrier_eV": 0.59, "hole_barrier_eV": 1.64, "hse06_band_gap_eV": 2.22, "interface_energy_J_per_m2": 1.14, "interface_energy_with_no_reservoir_J_per_m2": 1.25, "values_are": "means over the cells", "cells_without_a_result": 0, "barrier_standard_error_eV": 0.16, "barrier_standard_error_is": "from the 0.27 eV by which such a contact's cells usually scatter", "chemical_potentials_against_the_elements_eV": {"Si": -0.36, "C": -0.36, "La": 0.0}, "cells": [{"contact_face": "(110)", "contact_strains_percent": [-4.9, -4.9], "area_angstrom2": 53.6, "formula": "C47La21Si49", "electron_barrier_eV": 0.38, "hole_barrier_eV": 1.84, "interface_energy_J_per_m2": 1.12, "rough_electron_barriers_at_the_semiconductors_upper_and_lower_faces_from_the_field_in_its_middle_eV": [0.14, 0.62], "k_mesh": [4, 4, 1], "largest_force_eV_per_angstrom": 0.139, "relaxation_settled": true, "thickest_mixed_layer_angstrom": 0.0, "contact_atoms": 21, "contact_atoms_over_3.6_angstrom_from_the_semiconductors": 12, "structure_from_the_learned_potential": {"lattice_angstrom": [[6.157, 0.0, 0.0], [0.0, 8.707, 0.0], [-1.505, -0.614, 32.637]], "species": ["La", "La", "La", "La", "La", "La", "C", "Si", "Si", "C", "C", "Si", "Si", "Si", "C", "C", "Si", "C", "Si", "Si", "Si", "C", "C", "C", "Si", "Si", "C", "Si", "C", "Si", "C", "Si", "C", "Si", "C", "Si", "C", "Si", "C", "Si", "C", "Si", "C", "Si", "C", "Si", "C", "Si", "C", "Si", "C", "Si", "C", "Si", "C", "Si", "C", "Si", "C", "Si", "C", "Si", "C", "Si", "C", "Si", "C", "Si", "C", "Si", "C", "Si", "C", "Si", "C", "Si", "C", "Si", "C", "Si", "C", "Si", "C", "Si", "C", "Si", "C", "Si", "C", "Si", "Si", "C", "Si", "Si", "C", "C", "C", "Si", "Si", "C", "C", "Si", "La", "La", "La", "La", "La", "La", "La", "La", "La", "La", "La", "La", "La", "La", "La"], "cartesian_positions_angstrom": [[0.719, 3.012, -13.149], [2.917, 0.442, -13.106], [5.544, 5.908, -12.867], [2.604, 6.43, -11.272], [3.666, 3.324, -10.809], [5.783, 0.025, -10.551], [4.886, 5.74, -10.268], [0.301, 4.695, -10.007], [2.705, 0.404, -9.927], [0.055, 3.248, -8.595], [3.022, 7.642, -8.585], [4.621, 6.548, -8.577], [1.642, 2.162, -8.442], [1.419, 6.551, -8.429], [3.107, 3.258, -8.396], [6.11, 7.637, -8.385], [4.612, 2.202, -8.348], [4.61, 5.447, -6.997], [3.083, 4.36, -6.947], [3.066, 8.686, -6.949], [6.155, 4.353, -6.962], [1.54, 5.434, -6.925], [1.537, 1.075, -6.911], [4.623, 1.06, -6.894], [0.002, -0.013, -6.908], [4.626, 6.522, -5.41], [3.077, 3.278, -5.383], [4.608, 2.185, -5.371], [3.082, 7.608, -5.406], [1.537, 6.526, -5.382], [6.151, 3.268, -5.411], [1.543, 2.186, -5.383], [6.16, 7.614, -5.37], [0.0, 0.0, -3.848], [4.618, 5.442, -3.848], [0.0, 4.354, -3.848], [4.618, 1.088, -3.848], [3.079, 0.0, -3.848], [1.539, 5.442, -3.848], [3.079, 4.354, -3.848], [1.539, 1.088, -3.848], [1.539, 2.177, -2.309], [0.0, 7.619, -2.309], [1.539, 6.531, -2.309], [0.0, 3.265, -2.309], [4.618, 2.177, -2.309], [3.079, 7.619, -2.309], [4.618, 6.531, -2.309], [3.079, 3.265, -2.309], [3.079, 4.354, -0.77], [1.539, 1.088, -0.77], [3.079, 0.0, -0.77], [1.539, 5.442, -0.77], [6.157, 4.354, -0.77], [4.618, 1.088, -0.77], [6.157, 0.0, -0.77], [4.618, 5.442, -0.77], [4.618, 6.531, 0.77], [3.079, 3.265, 0.77], [4.618, 2.177, 0.77], [3.079, 7.619, 0.77], [1.539, 6.531, 0.77], [0.0, 3.265, 0.77], [1.539, 2.177, 0.77], [0.0, 7.619, 0.77], [0.0, 0.0, 2.309], [4.618, 5.442, 2.309], [0.0, 4.354, 2.309], [4.618, 1.088, 2.309], [3.079, 0.0, 2.309], [1.539, 5.442, 2.309], [3.079, 4.354, 2.309], [1.539, 1.088, 2.309], [1.539, 2.177, 3.848], [0.0, 7.619, 3.848], [1.539, 6.531, 3.848], [0.0, 3.265, 3.848], [4.618, 2.177, 3.848], [3.079, 7.619, 3.848], [4.618, 6.531, 3.848], [3.079, 3.265, 3.848], [3.079, 4.35, 5.395], [1.539, 1.048, 5.357], [3.078, -0.023, 5.452], [1.539, 5.457, 5.416], [-0.001, 4.386, 5.369], [4.617, 1.048, 5.358], [-0.001, -0.02, 5.378], [4.618, 5.46, 5.42], [4.735, 2.182, 6.817], [1.426, 2.181, 6.818], [0.002, 3.318, 6.813], [1.519, 6.537, 6.968], [4.63, 6.543, 6.972], [3.08, 3.152, 6.939], [3.074, 7.604, 7.025], [-0.002, 7.674, 7.013], [6.169, 0.553, 8.235], [3.078, 4.31, 8.432], [1.694, 5.604, 8.62], [4.453, 5.61, 8.623], [3.061, 6.939, 8.981], [3.085, 1.208, 9.254], [0.012, 3.679, 9.25], [6.127, 7.027, 10.019], [3.194, 4.827, 11.295], [6.309, 1.416, 12.237], [2.688, 7.703, 12.458], [0.223, 4.643, 13.395], [3.116, 2.269, 13.546], [5.43, 7.551, 14.312], [3.338, 5.409, 15.443], [5.939, 2.344, 15.873], [2.078, 8.806, 15.866], [0.6, 5.548, 17.276], [2.555, 2.942, 17.979], [4.748, 8.021, 17.944]]}, "structure_relaxed_in_r2scan": {"lattice_angstrom": [[6.157, 0.0, 0.0], [0.0, 8.707, 0.0], [-1.457, -0.15, 32.848]], "species": ["La", "La", "La", "La", "La", "La", "C", "Si", "Si", "C", "C", "Si", "Si", "Si", "C", "C", "Si", "C", "Si", "Si", "Si", "C", "C", "C", "Si", "Si", "C", "Si", "C", "Si", "C", "Si", "C", "Si", "C", "Si", "C", "Si", "C", "Si", "C", "Si", "C", "Si", "C", "Si", "C", "Si", "C", "Si", "C", "Si", "C", "Si", "C", "Si", "C", "Si", "C", "Si", "C", "Si", "C", "Si", "C", "Si", "C", "Si", "C", "Si", "C", "Si", "C", "Si", "C", "Si", "C", "Si", "C", "Si", "C", "Si", "C", "Si", "C", "Si", "C", "Si", "C", "Si", "Si", "C", "Si", "Si", "C", "C", "C", "Si", "Si", "C", "C", "Si", "La", "La", "La", "La", "La", "La", "La", "La", "La", "La", "La", "La", "La", "La", "La"], "cartesian_positions_angstrom": [[0.959, 3.053, -13.261], [2.832, 0.152, -13.111], [5.464, 5.852, -12.855], [2.554, 6.403, -11.109], [3.666, 3.228, -10.827], [5.68, 0.115, -10.538], [4.896, 5.717, -10.272], [0.303, 4.663, -9.957], [2.594, 0.363, -9.99], [0.067, 3.288, -8.549], [3.009, 7.62, -8.588], [4.625, 6.536, -8.569], [1.643, 2.183, -8.446], [1.402, 6.542, -8.388], [3.115, 3.283, -8.427], [6.106, 7.638, -8.412], [4.634, 2.194, -8.403], [4.614, 5.451, -6.983], [3.086, 4.362, -6.952], [3.061, 8.691, -6.966], [6.163, 4.356, -6.943], [1.542, 5.439, -6.894], [1.531, 1.083, -6.915], [4.616, 1.066, -6.908], [-0.006, -0.009, -6.923], [4.625, 6.527, -5.41], [3.076, 3.279, -5.385], [4.599, 2.177, -5.382], [3.085, 7.621, -5.41], [1.544, 6.534, -5.373], [6.144, 3.262, -5.401], [1.543, 2.185, -5.386], [6.163, 7.617, -5.373], [0.0, 0.0, -3.848], [4.618, 5.442, -3.848], [0.0, 4.354, -3.848], [4.618, 1.088, -3.848], [3.079, 0.0, -3.848], [1.539, 5.442, -3.848], [3.079, 4.354, -3.848], [1.539, 1.088, -3.848], [1.539, 2.177, -2.309], [0.0, 7.619, -2.309], [1.539, 6.531, -2.309], [0.0, 3.265, -2.309], [4.618, 2.177, -2.309], [3.079, 7.619, -2.309], [4.618, 6.531, -2.309], [3.079, 3.265, -2.309], [3.079, 4.354, -0.77], [1.539, 1.088, -0.77], [3.079, 0.0, -0.77], [1.539, 5.442, -0.77], [6.157, 4.354, -0.77], [4.618, 1.088, -0.77], [6.157, 0.0, -0.77], [4.618, 5.442, -0.77], [4.618, 6.531, 0.77], [3.079, 3.265, 0.77], [4.618, 2.177, 0.77], [3.079, 7.619, 0.77], [1.539, 6.531, 0.77], [0.0, 3.265, 0.77], [1.539, 2.177, 0.77], [0.0, 7.619, 0.77], [0.0, 0.0, 2.309], [4.618, 5.442, 2.309], [0.0, 4.354, 2.309], [4.618, 1.088, 2.309], [3.079, 0.0, 2.309], [1.539, 5.442, 2.309], [3.079, 4.354, 2.309], [1.539, 1.088, 2.309], [1.539, 2.177, 3.848], [0.0, 7.619, 3.848], [1.539, 6.531, 3.848], [0.0, 3.265, 3.848], [4.618, 2.177, 3.848], [3.079, 7.619, 3.848], [4.618, 6.531, 3.848], [3.079, 3.265, 3.848], [3.08, 4.348, 5.395], [1.541, 1.055, 5.363], [3.078, -0.021, 5.448], [1.539, 5.46, 5.412], [0.0, 4.388, 5.373], [4.616, 1.053, 5.36], [0.0, -0.018, 5.377], [4.619, 5.462, 5.416], [4.726, 2.187, 6.832], [1.434, 2.188, 6.836], [0.0, 3.317, 6.814], [1.517, 6.536, 6.974], [4.635, 6.544, 6.979], [3.08, 3.181, 6.93], [3.074, 7.609, 7.026], [0.0, 7.675, 6.994], [6.155, 0.503, 8.274], [3.076, 4.314, 8.444], [1.688, 5.624, 8.643], [4.459, 5.633, 8.649], [3.058, 6.98, 8.986], [3.104, 1.228, 9.269], [0.009, 3.688, 9.235], [6.118, 7.027, 10.096], [3.207, 4.805, 11.295], [6.364, 1.77, 12.314], [2.638, 7.77, 12.583], [0.34, 5.047, 13.661], [3.164, 2.438, 13.582], [5.264, 8.018, 14.506], [3.334, 5.504, 15.592], [5.895, 2.581, 16.052], [2.201, 8.647, 15.879], [0.528, 5.732, 17.742], [2.691, 2.888, 17.834], [4.521, 8.714, 18.264]]}}, {"contact_face": "(110)", "contact_strains_percent": [0.9, 0.9], "area_angstrom2": 40.2, "formula": "C31La16Si34", "electron_barrier_eV": 0.57, "hole_barrier_eV": 1.65, "interface_energy_J_per_m2": 1.03, "rough_electron_barriers_at_the_semiconductors_upper_and_lower_faces_from_the_field_in_its_middle_eV": [0.38, 0.76], "k_mesh": [6, 4, 1], "largest_force_eV_per_angstrom": 0.165, "relaxation_settled": true, "thickest_mixed_layer_angstrom": 0.0, "contact_atoms": 16, "contact_atoms_over_3.6_angstrom_from_the_semiconductors": 8, "structure_from_the_learned_potential": {"lattice_angstrom": [[3.079, 4.354, 0.0], [-6.157, 4.354, 0.0], [2.174, -0.173, 31.679]], "species": ["La", "La", "La", "La", "Si", "Si", "C", "C", "Si", "Si", "C", "Si", "Si", "C", "Si", "C", "Si", "C", "Si", "C", "Si", "C", "Si", "C", "Si", "C", "Si", "C", "Si", "C", "Si", "C", "Si", "C", "Si", "C", "Si", "C", "Si", "C", "Si", "C", "Si", "C", "Si", "C", "Si", "C", "Si", "C", "Si", "C", "Si", "C", "Si", "C", "Si", "C", "Si", "C", "Si", "Si", "C", "Si", "C", "C", "C", "Si", "Si", "La", "La", "La", "La", "La", "La", "La", "La", "La", "La", "La", "La"], "cartesian_positions_angstrom": [[1.949, 5.068, -11.667], [-1.103, 7.139, -11.38], [-1.528, 4.287, -9.595], [1.551, 2.42, -9.052], [-1.68, 1.324, -8.89], [-1.464, 7.059, -8.278], [-1.553, 5.484, -7.009], [1.562, 5.33, -6.985], [-0.015, 4.339, -6.936], [-6.052, 4.336, -6.896], [-4.639, 5.509, -6.869], [-3.186, 4.403, -6.9], [-1.541, 6.522, -5.387], [-3.067, 3.25, -5.406], [-4.626, 6.552, -5.378], [-3.069, 7.608, -5.358], [-1.534, 2.15, -5.437], [-0.025, 3.264, -5.386], [-3.079, 4.354, -3.848], [-1.539, 5.442, -3.848], [-6.157, 4.354, -3.848], [-4.618, 5.442, -3.848], [0.0, 4.354, -3.848], [-1.539, 1.088, -3.848], [-1.539, 6.531, -2.309], [-3.079, 3.265, -2.309], [-4.618, 6.531, -2.309], [-3.079, 7.619, -2.309], [-1.539, 2.177, -2.309], [0.0, 3.265, -2.309], [-3.079, 4.354, -0.77], [-1.539, 5.442, -0.77], [-6.157, 4.354, -0.77], [-4.618, 5.442, -0.77], [0.0, 4.354, -0.77], [-1.539, 1.088, -0.77], [-1.539, 6.531, 0.77], [-3.079, 3.265, 0.77], [-4.618, 6.531, 0.77], [-3.079, 7.619, 0.77], [-1.539, 2.177, 0.77], [0.0, 3.265, 0.77], [-3.079, 4.354, 2.309], [-1.539, 5.442, 2.309], [-6.157, 4.354, 2.309], [-4.618, 5.442, 2.309], [0.0, 4.354, 2.309], [-1.539, 1.088, 2.309], [-1.539, 6.531, 3.848], [-3.079, 3.265, 3.848], [-4.618, 6.531, 3.848], [-3.079, 7.619, 3.848], [-1.539, 2.177, 3.848], [0.0, 3.265, 3.848], [-3.081, 4.352, 5.395], [-1.542, 5.424, 5.384], [-6.151, 4.344, 5.438], [-4.626, 5.442, 5.39], [-0.012, 4.347, 5.391], [-1.534, 1.055, 5.378], [-1.608, 2.228, 6.818], [1.552, 2.257, 6.842], [-3.101, 3.255, 6.841], [-1.507, 6.55, 6.876], [-3.053, 7.615, 6.986], [-0.026, 3.284, 7.0], [-1.536, 5.676, 8.552], [-0.075, 4.474, 8.614], [-3.204, 6.578, 8.837], [0.005, 0.992, 9.08], [-2.911, 3.351, 9.304], [-1.633, 5.798, 11.403], [1.274, 3.542, 11.392], [-4.613, 4.617, 12.972], [-1.545, 2.357, 12.951], [1.708, 3.264, 14.676], [-1.305, 5.474, 14.856], [-1.578, 2.312, 16.849], [-4.605, 4.529, 16.749], [-1.766, 5.773, 18.543], [1.13, 3.744, 18.098]]}, "structure_relaxed_in_r2scan": {"lattice_angstrom": [[3.079, 4.354, 0.0], [-6.157, 4.354, 0.0], [2.758, -0.784, 32.323]], "species": ["La", "La", "La", "La", "Si", "Si", "C", "C", "Si", "Si", "C", "Si", "Si", "C", "Si", "C", "Si", "C", "Si", "C", "Si", "C", "Si", "C", "Si", "C", "Si", "C", "Si", "C", "Si", "C", "Si", "C", "Si", "C", "Si", "C", "Si", "C", "Si", "C", "Si", "C", "Si", "C", "Si", "C", "Si", "C", "Si", "C", "Si", "C", "Si", "C", "Si", "C", "Si", "C", "Si", "Si", "C", "Si", "C", "C", "C", "Si", "Si", "La", "La", "La", "La", "La", "La", "La", "La", "La", "La", "La", "La"], "cartesian_positions_angstrom": [[1.836, 5.31, -11.632], [-1.292, 7.367, -11.607], [-1.511, 4.33, -9.578], [1.577, 2.541, -9.068], [-1.618, 1.384, -8.826], [-1.473, 7.078, -8.282], [-1.546, 5.484, -7.035], [1.56, 5.334, -6.956], [-0.007, 4.303, -6.943], [-6.03, 4.355, -6.892], [-4.636, 5.55, -6.905], [-3.205, 4.419, -6.911], [-1.543, 6.521, -5.395], [-3.063, 3.254, -5.411], [-4.622, 6.563, -5.387], [-3.064, 7.615, -5.353], [-1.53, 2.146, -5.424], [-0.032, 3.258, -5.366], [-3.079, 4.354, -3.848], [-1.539, 5.442, -3.848], [-6.157, 4.354, -3.848], [-4.618, 5.442, -3.848], [0.0, 4.354, -3.848], [-1.539, 1.088, -3.848], [-1.539, 6.531, -2.309], [-3.079, 3.265, -2.309], [-4.618, 6.531, -2.309], [-3.079, 7.619, -2.309], [-1.539, 2.177, -2.309], [0.0, 3.265, -2.309], [-3.079, 4.354, -0.77], [-1.539, 5.442, -0.77], [-6.157, 4.354, -0.77], [-4.618, 5.442, -0.77], [0.0, 4.354, -0.77], [-1.539, 1.088, -0.77], [-1.539, 6.531, 0.77], [-3.079, 3.265, 0.77], [-4.618, 6.531, 0.77], [-3.079, 7.619, 0.77], [-1.539, 2.177, 0.77], [0.0, 3.265, 0.77], [-3.079, 4.354, 2.309], [-1.539, 5.442, 2.309], [-6.157, 4.354, 2.309], [-4.618, 5.442, 2.309], [0.0, 4.354, 2.309], [-1.539, 1.088, 2.309], [-1.539, 6.531, 3.848], [-3.079, 3.265, 3.848], [-4.618, 6.531, 3.848], [-3.079, 7.619, 3.848], [-1.539, 2.177, 3.848], [0.0, 3.265, 3.848], [-3.084, 4.357, 5.382], [-1.545, 5.414, 5.377], [-6.141, 4.357, 5.436], [-4.618, 5.456, 5.383], [-0.01, 4.338, 5.402], [-1.535, 1.055, 5.385], [-1.624, 2.217, 6.85], [1.581, 2.236, 6.882], [-3.109, 3.255, 6.814], [-1.505, 6.53, 6.867], [-3.03, 7.629, 6.982], [-0.021, 3.284, 7.025], [-1.522, 5.708, 8.574], [-0.024, 4.513, 8.631], [-3.139, 6.708, 8.903], [-0.022, 1.157, 9.136], [-3.084, 3.569, 9.215], [-1.513, 5.634, 11.382], [1.468, 3.409, 11.367], [-4.694, 4.534, 13.146], [-1.557, 2.294, 13.134], [1.492, 3.42, 15.067], [-1.596, 5.62, 14.962], [-1.606, 2.336, 17.012], [-4.604, 4.454, 17.01], [-1.518, 5.542, 18.858], [1.46, 3.447, 18.765]]}}, {"contact_face": "(111)", "contact_strains_percent": [-4.9, -6.8], "area_angstrom2": 53.6, "formula": "C48La25Si48", "electron_barrier_eV": 0.81, "hole_barrier_eV": 1.41, "interface_energy_J_per_m2": 1.28, "k_mesh": [6, 4, 1], "largest_force_eV_per_angstrom": 0.307, "relaxation_settled": false, "thickest_mixed_layer_angstrom": 0.0, "contact_atoms": 25, "contact_atoms_over_3.6_angstrom_from_the_semiconductors": 15, "structure_from_the_learned_potential": {"lattice_angstrom": [[-6.157, 0.0, 0.0], [-3.079, -8.707, 0.0], [-2.509, -1.087, 34.125]], "species": ["La", "La", "La", "La", "La", "C", "C", "Si", "Si", "C", "Si", "Si", "C", "Si", "Si", "C", "C", "Si", "C", "C", "Si", "Si", "C", "Si", "C", "Si", "C", "Si", "C", "Si", "C", "Si", "C", "Si", "C", "Si", "C", "Si", "C", "Si", "C", "Si", "C", "Si", "C", "Si", "C", "Si", "C", "Si", "C", "Si", "C", "Si", "C", "Si", "C", "Si", "C", "Si", "C", "Si", "C", "Si", "C", "Si", "C", "Si", "C", "Si", "C", "Si", "C", "Si", "C", "Si", "C", "Si", "C", "Si", "C", "Si", "C", "Si", "C", "Si", "C", "C", "Si", "C", "C", "Si", "Si", "C", "Si", "Si", "C", "Si", "Si", "C", "C", "La", "La", "La", "La", "La", "La", "La", "La", "La", "La", "La", "La", "La", "La", "La", "La", "La", "La", "La", "La"], "cartesian_positions_angstrom": [[-6.194, -6.191, -11.346], [-3.175, -0.947, -10.897], [-6.166, -3.312, -10.633], [-3.124, -8.321, -10.553], [-3.104, -4.463, -10.536], [-6.162, -5.364, -8.566], [-6.15, -1.16, -8.481], [-4.652, -6.459, -8.461], [-7.671, -6.468, -8.465], [-3.078, -1.072, -8.412], [-4.572, -2.132, -8.372], [-1.584, -2.121, -8.382], [-3.08, -5.484, -8.371], [-6.157, -0.011, -6.979], [-6.159, -4.353, -6.977], [-7.693, -7.626, -6.952], [-4.623, -7.626, -6.955], [-6.158, -8.697, -6.94], [-4.608, -3.292, -6.9], [-1.549, -3.288, -6.908], [-3.078, -4.376, -6.905], [-7.696, -6.535, -5.396], [-6.156, -1.079, -5.403], [-4.617, -6.534, -5.396], [-3.078, -1.08, -5.384], [-4.615, -2.171, -5.38], [-6.157, -5.443, -5.414], [-1.54, -2.17, -5.382], [-3.077, -5.45, -5.369], [-6.157, -4.354, -3.848], [-7.696, -7.619, -3.848], [-3.079, -4.354, -3.848], [-4.618, -7.619, -3.848], [-3.079, 0.0, -3.848], [-4.618, -3.265, -3.848], [0.0, 0.0, -3.848], [-1.539, -3.265, -3.848], [-4.618, -2.177, -2.309], [-6.157, -5.442, -2.309], [-1.539, -2.177, -2.309], [-3.079, -5.442, -2.309], [-4.618, -6.531, -2.309], [-3.079, -1.088, -2.309], [-7.696, -6.531, -2.309], [-6.157, -1.088, -2.309], [-3.079, 0.0, -0.77], [-4.618, -3.265, -0.77], [0.0, 0.0, -0.77], [-1.539, -3.265, -0.77], [-3.079, -4.354, -0.77], [-4.618, -7.619, -0.77], [-6.157, -4.354, -0.77], [-7.696, -7.619, -0.77], [-4.618, -6.531, 0.77], [-3.079, -1.088, 0.77], [-7.696, -6.531, 0.77], [-6.157, -1.088, 0.77], [-1.539, -2.177, 0.77], [-3.079, -5.442, 0.77], [-4.618, -2.177, 0.77], [-6.157, -5.442, 0.77], [-3.079, -4.354, 2.309], [-4.618, -7.619, 2.309], [-6.157, -4.354, 2.309], [-7.696, -7.619, 2.309], [0.0, 0.0, 2.309], [-1.539, -3.265, 2.309], [-3.079, 0.0, 2.309], [-4.618, -3.265, 2.309], [-1.539, -2.177, 3.848], [-3.079, -5.442, 3.848], [-4.618, -2.177, 3.848], [-6.157, -5.442, 3.848], [-7.696, -6.531, 3.848], [-6.157, -1.088, 3.848], [-4.618, -6.531, 3.848], [-3.079, -1.088, 3.848], [0.002, 0.008, 5.379], [-1.54, -3.274, 5.369], [-3.08, 0.005, 5.384], [-4.616, -3.268, 5.412], [-6.157, -4.357, 5.395], [-7.695, -7.607, 5.406], [-3.077, -4.359, 5.396], [-4.62, -7.615, 5.378], [-1.544, -2.197, 6.905], [-6.167, -1.116, 6.896], [-3.074, -1.112, 6.908], [-4.617, -6.522, 6.932], [-3.083, -5.448, 6.953], [-6.154, -5.451, 6.952], [-4.619, -2.18, 6.979], [-7.699, -6.543, 6.99], [-1.541, -3.307, 8.366], [-3.116, -8.668, 8.365], [-6.114, -8.66, 8.385], [-4.616, -7.614, 8.391], [-6.13, -4.287, 8.456], [-3.1, -4.298, 8.471], [-7.702, -7.686, 8.501], [-4.618, -3.188, 8.573], [-1.499, -2.293, 10.539], [-7.629, -6.143, 10.62], [-4.615, -1.084, 10.68], [-4.506, -7.468, 10.844], [-4.588, -4.005, 11.291], [-4.865, -3.016, 14.508], [-1.57, -1.834, 13.646], [-4.371, -0.017, 13.514], [-4.499, -6.628, 13.812], [-7.736, -5.144, 13.626], [-3.555, -4.695, 17.081], [-6.945, -3.245, 17.296], [-3.653, -1.092, 17.392], [-0.337, 0.154, 16.507], [-6.344, -6.603, 16.973], [-8.616, -6.712, 19.37], [-5.603, -4.954, 20.502], [-2.821, -3.395, 20.693], [-5.981, -1.276, 20.17], [-2.559, 0.293, 20.579]]}, "structure_relaxed_in_r2scan": {"lattice_angstrom": [[-6.157, 0.0, 0.0], [-3.079, -8.707, 0.0], [-2.37, -1.267, 34.451]], "species": ["La", "La", "La", "La", "La", "C", "C", "Si", "Si", "C", "Si", "Si", "C", "Si", "Si", "C", "C", "Si", "C", "C", "Si", "Si", "C", "Si", "C", "Si", "C", "Si", "C", "Si", "C", "Si", "C", "Si", "C", "Si", "C", "Si", "C", "Si", "C", "Si", "C", "Si", "C", "Si", "C", "Si", "C", "Si", "C", "Si", "C", "Si", "C", "Si", "C", "Si", "C", "Si", "C", "Si", "C", "Si", "C", "Si", "C", "Si", "C", "Si", "C", "Si", "C", "Si", "C", "Si", "C", "Si", "C", "Si", "C", "Si", "C", "Si", "C", "Si", "C", "C", "Si", "C", "C", "Si", "Si", "C", "Si", "Si", "C", "Si", "Si", "C", "C", "La", "La", "La", "La", "La", "La", "La", "La", "La", "La", "La", "La", "La", "La", "La", "La", "La", "La", "La", "La"], "cartesian_positions_angstrom": [[-6.203, -6.207, -11.075], [-3.088, -0.947, -10.813], [-6.122, -3.095, -10.716], [-3.087, -8.116, -10.534], [-3.065, -4.561, -10.644], [-6.167, -5.353, -8.553], [-6.143, -1.169, -8.544], [-4.635, -6.416, -8.435], [-7.685, -6.425, -8.418], [-3.066, -1.063, -8.416], [-4.559, -2.145, -8.374], [-1.572, -2.144, -8.39], [-3.079, -5.428, -8.39], [-6.152, -0.025, -6.992], [-6.157, -4.347, -6.967], [-7.695, -7.625, -6.949], [-4.613, -7.622, -6.958], [-6.153, -8.688, -6.938], [-4.606, -3.282, -6.893], [-1.546, -3.275, -6.898], [-3.075, -4.354, -6.903], [-7.701, -6.534, -5.39], [-6.157, -1.077, -5.405], [-4.609, -6.531, -5.393], [-3.078, -1.077, -5.389], [-4.616, -2.168, -5.38], [-6.157, -5.447, -5.404], [-1.54, -2.168, -5.383], [-3.075, -5.443, -5.373], [-6.157, -4.354, -3.848], [-7.696, -7.619, -3.848], [-3.079, -4.354, -3.848], [-4.618, -7.619, -3.848], [-3.079, 0.0, -3.848], [-4.618, -3.265, -3.848], [0.0, 0.0, -3.848], [-1.539, -3.265, -3.848], [-4.618, -2.177, -2.309], [-6.157, -5.442, -2.309], [-1.539, -2.177, -2.309], [-3.079, -5.442, -2.309], [-4.618, -6.531, -2.309], [-3.079, -1.088, -2.309], [-7.696, -6.531, -2.309], [-6.157, -1.088, -2.309], [-3.079, 0.0, -0.77], [-4.618, -3.265, -0.77], [0.0, 0.0, -0.77], [-1.539, -3.265, -0.77], [-3.079, -4.354, -0.77], [-4.618, -7.619, -0.77], [-6.157, -4.354, -0.77], [-7.696, -7.619, -0.77], [-4.618, -6.531, 0.77], [-3.079, -1.088, 0.77], [-7.696, -6.531, 0.77], [-6.157, -1.088, 0.77], [-1.539, -2.177, 0.77], [-3.079, -5.442, 0.77], [-4.618, -2.177, 0.77], [-6.157, -5.442, 0.77], [-3.079, -4.354, 2.309], [-4.618, -7.619, 2.309], [-6.157, -4.354, 2.309], [-7.696, -7.619, 2.309], [0.0, 0.0, 2.309], [-1.539, -3.265, 2.309], [-3.079, 0.0, 2.309], [-4.618, -3.265, 2.309], [-1.539, -2.177, 3.848], [-3.079, -5.442, 3.848], [-4.618, -2.177, 3.848], [-6.157, -5.442, 3.848], [-7.696, -6.531, 3.848], [-6.157, -1.088, 3.848], [-4.618, -6.531, 3.848], [-3.079, -1.088, 3.848], [-0.004, 0.014, 5.371], [-1.544, -3.268, 5.376], [-3.081, 0.017, 5.372], [-4.623, -3.26, 5.415], [-6.163, -4.349, 5.39], [-7.701, -7.606, 5.408], [-3.082, -4.347, 5.384], [-4.62, -7.602, 5.398], [-1.547, -2.152, 6.886], [-6.166, -1.095, 6.89], [-3.081, -1.086, 6.9], [-4.626, -6.494, 6.942], [-3.079, -5.432, 6.954], [-6.171, -5.435, 6.956], [-4.623, -2.173, 6.978], [-7.704, -6.542, 6.987], [-1.554, -3.214, 8.366], [-3.136, -8.658, 8.352], [-6.125, -8.652, 8.384], [-4.625, -7.586, 8.416], [-6.174, -4.253, 8.447], [-3.09, -4.254, 8.445], [-7.723, -7.684, 8.533], [-4.63, -3.188, 8.564], [-1.534, -2.463, 10.609], [-7.684, -6.083, 10.658], [-4.645, -0.992, 10.682], [-4.548, -7.54, 10.835], [-4.626, -4.168, 11.082], [-4.524, -2.919, 14.449], [-1.399, -1.403, 13.98], [-4.303, 0.265, 13.767], [-4.379, -6.553, 14.123], [-7.542, -4.842, 14.223], [-3.126, -4.63, 17.336], [-6.304, -2.97, 17.433], [-3.214, -1.318, 17.432], [-0.058, 0.498, 17.022], [-6.26, -6.499, 17.012], [-8.252, -6.651, 19.964], [-5.209, -5.004, 20.262], [-2.244, -3.219, 20.764], [-5.187, -1.293, 20.3], [-2.127, 0.378, 20.153]]}}], "notes_on_the_results": {"notes": ["the relaxation of cell 3 stopped before it had settled, so those values aren't a fully relaxed interface's", "the search could add or remove atoms at the chemical potentials given, as if from a reservoir, and the interface energy includes what that gained; had the two crystals been their only source, with pure elements left over, the same cells would give 1.25 J/m², or less if those elements reacted in turn"]}, "run_times": ["structure search with the learned potential PET-MAD, 3 runs (81 to 121 atoms): 387 to 830 s each on 16 vCPUs (AMD EPYC).", "r²SCAN relaxation in our DFT code, 3 runs (81 to 121 atoms): 180 to 676 s each on 16 vCPUs (AMD EPYC, Intel Xeon).", "r²SCAN single point in our DFT code (117 atoms): 242 s on 16 vCPUs (AMD EPYC).", "r²SCAN single point in our DFT code, 2 runs (81 to 121 atoms): 47 to 115 s each on 16 vCPUs (AMD EPYC)."]}